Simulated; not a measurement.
{"series": "The ions of LaIₙ, in the gas", "what_changes": "the number of I ligands, n", "about": "These values are gathered from the members' own records, and the series may have further members that aren't given here. A pair of members is compared in the methods that have both. The methods disagree on it if two put it in opposite orders, each by more than any stated margin, and it's otherwise too close to tell if one is within that margin. Signs are counted likewise. A percentage is null where the mean size is within the margin. Agreement between methods doesn't show that they're right.", "quantities": [{"quantity": "the vertical ionisation energy, in eV", "methods_and_checks": ["Single points in PySCF, in a triple-zeta basis with diffuse functions (quadruple zeta for CCSD(T)), on ωB97X-D3(BJ) structures, with a shared spin–orbit shift and, unless the value is vertical, zero-point energy. A member may never have been made. The check that follows covers only the members that are marked as within it. On 24 measured vertical ionisation energies of transition metals' compounds (d⁰ and d¹⁰ halides and oxides, metallocenes and two carbonyls), ωB97M-V is off by a mean of 0.22 eV (2.3%), which passes the limit of 5% that was set beforehand, as do its trends."], "members": [{"member": "LaI2", "note": "It's within the check.", "ωB97M-V": 5.86, "PBE0-D3(BJ)": 5.9, "r²SCAN-D4": 5.89, "B2GP-PLYP-D3(BJ)": 5.87, "CCSD(T)": 5.88}, {"member": "LaI3", "note": "It's within the check.", "ωB97M-V": 9.59, "PBE0-D3(BJ)": 9.08, "r²SCAN-D4": 8.88, "B2GP-PLYP-D3(BJ)": 9.46, "CCSD(T)": 9.53}], "agreement": {"margin": 0.05, "all methods": {"on_each_member's_sign": {"agree": 2, "disagree": 0}, "on_each_pair's_order": {"agree": 1, "disagree": 0}}, "PBE0-D3(BJ) against ωB97M-V": {"on_each_member's_sign": {"agree": 2, "disagree": 0}, "on_each_pair's_order": {"agree": 1, "disagree": 0}, "mean_difference": -0.235, "mean_absolute_difference_as_percent_of_the_mean_size": 3.6, "mean_absolute_difference_in_changes_between_members_as_percent_of_their_mean_size": 14.7}, "r²SCAN-D4 against ωB97M-V": {"on_each_member's_sign": {"agree": 2, "disagree": 0}, "on_each_pair's_order": {"agree": 1, "disagree": 0}, "mean_difference": -0.34, "mean_absolute_difference_as_percent_of_the_mean_size": 4.8, "mean_absolute_difference_in_changes_between_members_as_percent_of_their_mean_size": 19.8}, "B2GP-PLYP-D3(BJ) against ωB97M-V": {"on_each_member's_sign": {"agree": 2, "disagree": 0}, "on_each_pair's_order": {"agree": 1, "disagree": 0}, "mean_difference": -0.06, "mean_absolute_difference_as_percent_of_the_mean_size": 0.9, "mean_absolute_difference_in_changes_between_members_as_percent_of_their_mean_size": 3.8}, "CCSD(T) against ωB97M-V": {"on_each_member's_sign": {"agree": 2, "disagree": 0}, "on_each_pair's_order": {"agree": 1, "disagree": 0}, "mean_difference": -0.02, "mean_absolute_difference_as_percent_of_the_mean_size": 0.5, "mean_absolute_difference_in_changes_between_members_as_percent_of_their_mean_size": 2.1}}}, {"quantity": "the adiabatic ionisation energy, in eV", "methods_and_checks": ["Single points in PySCF, in a triple-zeta basis with diffuse functions (quadruple zeta for CCSD(T)), on ωB97X-D3(BJ) structures, with a shared spin–orbit shift and, unless the value is vertical, zero-point energy. A member may never have been made. Each ion has the lowest form that any start reached. Other isomers weren't searched for, and may lie lower. The check that follows covers only the members that are marked as within it. On 23 measured adiabatic ionisation energies of transition metals' compounds (small oxides, carbonyls, Cp compounds and three monofluorides), ωB97M-V is off by a mean of 0.22 eV (2.9%), which passes the limit of 5% that was set beforehand, as do its trends."], "members": [{"member": "LaI2", "ωB97M-V": 5.9, "PBE0-D3(BJ)": 5.91, "r²SCAN-D4": 5.92, "B2GP-PLYP-D3(BJ)": 5.88, "CCSD(T)": 5.93}, {"member": "LaI3", "note": "LaI3⁺ has 1 new I–I contact at a bonding distance (3.17 Å). So this value isn't comparable with an intact ion's.", "ωB97M-V": 8.69, "PBE0-D3(BJ)": 8.51, "r²SCAN-D4": 8.52, "B2GP-PLYP-D3(BJ)": 8.58, "CCSD(T)": 8.72}], "agreement": {"margin": 0.05, "all methods": {"on_each_member's_sign": {"agree": 2, "disagree": 0}, "on_each_pair's_order": {"agree": 1, "disagree": 0}}, "PBE0-D3(BJ) against ωB97M-V": {"on_each_member's_sign": {"agree": 2, "disagree": 0}, "on_each_pair's_order": {"agree": 1, "disagree": 0}, "mean_difference": -0.085, "mean_absolute_difference_as_percent_of_the_mean_size": 1.3, "mean_absolute_difference_in_changes_between_members_as_percent_of_their_mean_size": 6.8}, "r²SCAN-D4 against ωB97M-V": {"on_each_member's_sign": {"agree": 2, "disagree": 0}, "on_each_pair's_order": {"agree": 1, "disagree": 0}, "mean_difference": -0.075, "mean_absolute_difference_as_percent_of_the_mean_size": 1.3, "mean_absolute_difference_in_changes_between_members_as_percent_of_their_mean_size": 6.8}, "B2GP-PLYP-D3(BJ) against ωB97M-V": {"on_each_member's_sign": {"agree": 2, "disagree": 0}, "on_each_pair's_order": {"agree": 1, "disagree": 0}, "mean_difference": -0.065, "mean_absolute_difference_as_percent_of_the_mean_size": 0.9, "mean_absolute_difference_in_changes_between_members_as_percent_of_their_mean_size": 3.2}, "CCSD(T) against ωB97M-V": {"on_each_member's_sign": {"agree": 2, "disagree": 0}, "on_each_pair's_order": {"agree": 1, "disagree": 0}, "mean_difference": 0.03, "mean_absolute_difference_as_percent_of_the_mean_size": 0.4, "mean_absolute_difference_in_changes_between_members_as_percent_of_their_mean_size": 0.0}}}, {"quantity": "the adiabatic electron affinity, in eV", "methods_and_checks": ["Single points in PySCF, in a triple-zeta basis with diffuse functions (quadruple zeta for CCSD(T)), on ωB97X-D3(BJ) structures, with a shared spin–orbit shift and, unless the value is vertical, zero-point energy. A member may never have been made. Each ion has the lowest form that any start reached. Other isomers weren't searched for, and may lie lower. The check that follows covers only the members that are marked as within it. On 36 measured adiabatic electron affinities of transition metals' compounds (mostly oxides and carbonyls, with only two halides), ωB97M-V is off by a mean of 0.20 eV (9.8%), which passes the limit of 12% that was set beforehand, as do its trends."], "members": [{"member": "LaI2", "ωB97M-V": 1.61, "PBE0-D3(BJ)": 1.44, "r²SCAN-D4": 1.44, "B2GP-PLYP-D3(BJ)": 1.49, "CCSD(T)": 1.68}, {"member": "LaI3", "ωB97M-V": 1.84, "PBE0-D3(BJ)": 1.87, "r²SCAN-D4": 1.93, "B2GP-PLYP-D3(BJ)": 1.85, "CCSD(T)": 1.94}], "agreement": {"margin": 0.05, "all methods": {"on_each_member's_sign": {"agree": 2, "disagree": 0}, "on_each_pair's_order": {"agree": 1, "disagree": 0}}, "PBE0-D3(BJ) against ωB97M-V": {"on_each_member's_sign": {"agree": 2, "disagree": 0}, "on_each_pair's_order": {"agree": 1, "disagree": 0}, "mean_difference": -0.07, "mean_absolute_difference_as_percent_of_the_mean_size": 5.8, "mean_absolute_difference_in_changes_between_members_as_percent_of_their_mean_size": 87.0}, "r²SCAN-D4 against ωB97M-V": {"on_each_member's_sign": {"agree": 2, "disagree": 0}, "on_each_pair's_order": {"agree": 1, "disagree": 0}, "mean_difference": -0.04, "mean_absolute_difference_as_percent_of_the_mean_size": 7.5, "mean_absolute_difference_in_changes_between_members_as_percent_of_their_mean_size": 113.0}, "B2GP-PLYP-D3(BJ) against ωB97M-V": {"on_each_member's_sign": {"agree": 2, "disagree": 0}, "on_each_pair's_order": {"agree": 1, "disagree": 0}, "mean_difference": -0.055, "mean_absolute_difference_as_percent_of_the_mean_size": 3.8, "mean_absolute_difference_in_changes_between_members_as_percent_of_their_mean_size": 56.5}, "CCSD(T) against ωB97M-V": {"on_each_member's_sign": {"agree": 2, "disagree": 0}, "on_each_pair's_order": {"agree": 1, "disagree": 0}, "mean_difference": 0.085, "mean_absolute_difference_as_percent_of_the_mean_size": 4.9, "mean_absolute_difference_in_changes_between_members_as_percent_of_their_mean_size": 13.0}}}, {"quantity": "the peak of the total cross section for ionisation by electrons, in Å²", "methods_and_checks": ["The binary-encounter-Bethe (BEB) model, on PySCF's Hartree–Fock orbitals with its threshold moved to DFT's ionisation energy, or on G₀W₀'s levels from ωB97X-D3(BJ). Both have core potentials beyond Ne. On 1 measured peak cross section of a transition metal's compound, BEB on Hartree–Fock's levels is off by 0.30 Å² (2.0%), but that is too few to judge."], "members": [{"member": "LaI2", "BEB on Hartree–Fock's levels": 17.5, "BEB on G₀W₀'s levels": 19.0}, {"member": "LaI3", "BEB on Hartree–Fock's levels": 20.6, "BEB on G₀W₀'s levels": 22.6}], "agreement": {"BEB on G₀W₀'s levels against BEB on Hartree–Fock's levels": {"on_each_member's_sign": {"agree": 2, "disagree": 0}, "on_each_pair's_order": {"agree": 1, "disagree": 0}, "mean_difference": 1.75, "mean_absolute_difference_as_percent_of_the_mean_size": 9.2, "mean_absolute_difference_in_changes_between_members_as_percent_of_their_mean_size": 16.1}}}]}